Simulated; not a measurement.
{"formula": "KBr4", "space_group": "P-1", "property": "Bader charges", "method": {"name": "r²SCAN+rVV10, with Bader's analysis of the density", "program": "our DFT code", "known_error": "In our tests on over 100 crystals, our DFT code's and VASP's mean charges of an element differed by 0.01 e in the median, and by about 0.3 e at most, in perchlorates, where our DFT code's match a calculation with all the electrons."}, "notes": ["Sites are numbered by element in the order of the structure's list, and are given only where an element's atoms differ by 0.05 e or more.", "A Bader charge is not an oxidation state: in a salt it's usually smaller, and in an alloy it also counts how the atoms share the space.", "Our own script averages the atoms' charges, and gives any maximum of the density on a bond between two like atoms of a non-metal or metalloid to those atoms.", "The remaining notes are on the crystal's structure and ground state.", "The gap of a halide in r²SCAN+rVV10 is typically 25 to 35% too narrow, by our tests."], "structure": {"cell": {"a": 4.513, "b": 8.227, "c": 9.843, "alpha": 102.45, "beta": 93.04, "gamma": 109.32}, "sites": [["K", "2i", 0.176, 0.6819, 0.7637], ["Br", "1a", 0, 0, 0], ["Br", "1h", 0.5, 0.5, 0.5], ["Br", "2i", 0.1535, 0.0264, 0.2608], ["Br", "2i", 0.3475, 0.7307, 0.4], ["Br", "2i", 0.4563, 0.5734, 0.1152]], "relaxed_in": "r²SCAN+rVV10", "starting_structure": "a calculated one from the Alexandria database"}, "values": {"mean_charges_e": {"K": 0.86, "Br": -0.21}, "charges_of_unlike_sites_e": {"Br1": -0.09, "Br2": -0.11, "Br3": -0.36, "Br4": -0.25, "Br5": -0.15}, "mean_basin_volumes_Å3": {"K": 21.6, "Br": 36.2}}, "ground_state": {"method": "r²SCAN+rVV10", "program": "our DFT code", "energy_above_hull_meV_per_atom": 32, "magnetic_order": "none"}, "run_times": {"this_property": ["Our DFT code, r²SCAN+rVV10 single point with Bader charges (10 atoms, 140 k-points): 14 s on 16 vCPUs (Intel Xeon)."]}}